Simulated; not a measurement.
{"formula": "BaNd2Ti3O10", "space_group": "Cmcm", "property": "band gap", "method": {"name": "HSE06, without phonons or spin–orbit coupling", "program": "our DFT code", "known_error": "In our tests on 25 oxides of early transition metals to which it gave 2 to 4 eV, HSE06 missed the measured gap, mostly an edge of absorption, by 0.4 eV on average, and was usually too wide."}, "notes": ["Real 4f levels can lie within the gap, and absorb light below it.", "Coordinates of k are in the reciprocal axes of the conventional cell.", "The remaining notes are on the crystal's structure and ground state.", "A real form can lie above another if it is made at high pressure or temperature. DFT can also misrank two forms, as r²SCAN puts rutile above anatase, and hcp Co above bcc.", "Nd is calculated as trivalent, with its 4f electrons held in the core, so their moment and levels are left out. Its PAW file is pslibrary's, regenerated with an added f projector that was set by agreement with VASP."], "caution": "The crystal's structure or ground state is in some doubt; see the notes after the results.", "structure": {"cell": {"a": 3.897, "b": 28.194, "c": 7.634}, "sites": [["Ba", "4c", 0, 0.2575, 0.25], ["Nd", "4c", 0, 0.4272, 0.25], ["Nd", "4c", 0, 0.5802, 0.25], ["Ti", "4a", 0, 0, 0], ["Ti", "8f", 0, 0.1463, 0.5052], ["O", "4b", 0, 0.5, 0], ["O", "4c", 0, 0.1464, 0.25], ["O", "4c", 0, 0.877, 0.25], ["O", "4c", 0, 0.9836, 0.25], ["O", "8f", 0, 0.0667, 0.0515], ["O", "8f", 0, 0.2074, 0.546], ["O", "8f", 0, 0.3688, 0.0076]], "relaxed_in": "r²SCAN", "starting_structure": "a calculated one from the Materials Project"}, "values": {"band_gap_eV": 3.53, "gap_type": "indirect", "valence_top_at": "zone-boundary point k = (0.5, 0.5, 0)", "conduction_bottom_at": "Γ", "least_direct_gap_eV": 3.66, "least_direct_gap_at": "zone-boundary point k = (0, 1, 0)"}, "ground_state": {"method": "r²SCAN", "program": "our DFT code", "energy_above_hull_meV_per_atom": 9, "band_gap_eV": 2.43, "magnetic_order_without_4f_moments": "none"}, "notes_on_the_results": {"notes": ["The remaining notes are on the crystal's structure and ground state.", "Another structure of this formula, one from the Materials Project in space group P2_1/m, lies 9 meV per atom below the crystal."]}, "run_times": {"this_property": ["Our DFT code, HSE06 single point with band energies (32 atoms, 36 k-points, bands at 4 k-points): 6.8 min on 16 vCPUs (AMD EPYC)."]}}